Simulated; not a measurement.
{"formula": "Ca4YPd5", "space_group": "P4/mmm", "property": "Bader charges", "method": {"name": "r²SCAN, with Bader's analysis of the density", "program": "our DFT code", "known_error": "In our tests on over 100 crystals, our DFT code's and VASP's mean charges of an element differed by 0.01 e in the median, and by about 0.3 e at most, in perchlorates, where our DFT code's match a calculation with all the electrons."}, "notes": ["Sites are numbered by element in the order of the structure's list, and are given only where an element's atoms differ by 0.05 e or more.", "A Bader charge is not an oxidation state: in a salt it's usually smaller, and in an alloy it also counts how the atoms share the space.", "Our own script averages the atoms' charges, and gives any maximum of the density on a bond between two like atoms of a non-metal or metalloid to those atoms.", "Electrons between the atoms, as in an electride, count as an atom's unless the density has a maximum there."], "values": {"mean_charges_e": {"Ca": 1.34, "Y": 1.67, "Pd": -1.4}, "charges_of_unlike_sites_e": {"Pd1": -1.35, "Pd2": -1.45, "Pd3": -1.38}, "mean_basin_volumes_Å3": {"Ca": 13.6, "Y": 15.1, "Pd": 29.2}}, "structure": {"cell": {"a": 3.503, "c": 17.586}, "sites": [["Ca", "2g", 0, 0, 0.2016], ["Ca", "2g", 0, 0, 0.4005], ["Y", "1a", 0, 0, 0], ["Pd", "1d", 0.5, 0.5, 0.5], ["Pd", "2h", 0.5, 0.5, 0.0923], ["Pd", "2h", 0.5, 0.5, 0.3005]], "relaxed_in": "r²SCAN", "starting_structure": "a calculated one from the Alexandria database"}, "ground_state": {"method": "r²SCAN", "program": "our DFT code", "energy_above_hull_meV_per_atom": 3, "magnetic_order": "none"}, "run_times": {"this_property": ["Our DFT code, r²SCAN single point with Bader charges (10 atoms, 392 k-points): 25 s on 4 vCPUs (AMD EPYC)."]}}